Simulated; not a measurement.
{"formula": "Hf2Fe12P7", "space_group": "P-6", "property": "orbital make-up of the electronic states", "method": {"name": "r²SCAN, with Löwdin's projections of the states", "program": "our DFT code", "known_error": "In our tests on 61 crystals, our DFT code and VASP agreed within 0.05 eV on a centre and 1 point on a share nine times in ten, but another choice of orbitals often changes a share by 10 to 60% of itself, and typically moves a centre by 0.1 eV, or by 0.3 for an early metal's d and 0.7 for a metal's p."}, "notes": ["Our DFT code projects the states on free atoms' orbitals, made orthogonal by Löwdin's method, and our own script averages over energy, so counts and shares are approximate.", "A shell's centre is the mean energy of the middle 80% of its filled states, over all its element's atoms, and its marks are the means around their 10% and 90% points. Its count includes its share of the bonds, so a formally empty shell has one too.", "Energies are from the Fermi level, and states are counted down to −12 eV, or −17 for Hf 5d and P 3p. A shell may have gaps between its marks, so its centre is a mean and needn't be a level. Weight in a distant band can pull a mark far out, and the centre too.", "Densities of states are of both spins, and are converged to about 5%, except beside narrow peaks and in dips. Those at the Fermi level are averaged over about 0.1 eV, so beside a steep edge they take in its tail.", "The rest of the states lies in shells that aren't named, such as most elements' outer s, or in no orbital, as between the atoms. Most metals' empty p shells aren't projected on, so their neighbours' counts and shares take in part of that weight.", "These states are calculated without spin–orbit coupling, which would split Hf 5d.", "The remaining notes are on the crystal's structure and ground state.", "r²SCAN puts the magnetic metals Cr, Fe and Co too low in energy beside many of their compounds, so one that has been made can seem unstable, most of all where that element is among its competing phases.", "r²SCAN can give a metal moments that are too large, or that the real one lacks, and can choose the wrong order."], "caution": "The crystal's structure or ground state is in some doubt; see the notes after the results.", "structure": {"cell": {"a": 8.82, "c": 3.616}, "sites": [["Hf", "1a", 0, 0, 0], ["Hf", "1d", "1/3", "2/3", 0.5], ["Fe", "3j", 0.0934, 0.3938, 0], ["Fe", "3j", 0.3848, 0.2113, 0], ["Fe", "3k", 0.0522, 0.7694, 0.5], ["Fe", "3k", 0.5448, 0.1164, 0.5], ["P", "1e", "2/3", "1/3", 0], ["P", "3j", 0.0857, 0.6364, 0], ["P", "3k", 0.2562, 0.043, 0.5]], "relaxed_in": "r²SCAN", "starting_structure": "a calculated one from the Materials Cloud three-dimensional crystals database, as copied in the data set Massive Atomic Diversity"}, "values": {"filled_shells": {"Hf 5d": {"electrons_per_atom": 3.2, "centre_eV": -3.31, "lower_mark_eV": null, "upper_mark_eV": -0.7}, "Fe 3d": {"electrons_per_atom": 6.9, "centre_eV": -2.26, "lower_mark_eV": -5.1, "upper_mark_eV": -0.5}, "P 3p": {"electrons_per_atom": 3.7, "centre_eV": -5.48, "lower_mark_eV": -7.4, "upper_mark_eV": -2.7}}, "states_at_the_fermi_level_per_eV_per_atom": 0.26, "mean_states_per_eV_per_atom_in_ranges_from_the_fermi_level": {"−1.5 to 0 eV": 1.06, "−0.3 to 0 eV": 0.61, "0 to 0.3 eV": 0.22, "0 to 1.5 eV": 0.65}, "shares_at_the_fermi_level_percent": {"Fe 3d": 85, "Hf 5d": 5, "P 3p": 4, "the rest": 6}, "states_at_the_fermi_level_per_eV_per_atom_of_its_element": {"Hf 5d": 0.13, "Fe 3d": 0.39, "P 3p": 0.031}}, "ground_state": {"method": "r²SCAN", "program": "our DFT code", "energy_above_hull_meV_per_atom": 8, "magnetic_order": "ferrimagnetic", "kind_of_order_is_decided_in_this_method": false}, "notes_on_the_results": {"notes": ["Part of Hf 5d lies far down, among the s bands, which pull its lower mark down to −9.2 eV, so that isn't given as a value.", "Within 1.5 eV of the Fermi level the density of states, per eV and atom and averaged over about 0.1 eV, is highest (1.36) at −0.70 eV. Within 1.5 eV of the Fermi level it is lowest (0.17) at +0.10 eV.", "The remaining notes are on the crystal's structure and ground state.", "The magnetic order is undecided, since the lowest states are too close to rank with confidence."]}, "run_times": {"this_property": ["Our DFT code, r²SCAN single point with density of states (21 atoms, 250 k-points, 1,458-point k-mesh for the density of states, spin-polarised): 3.0 min on 16 vCPUs (AMD EPYC)."]}}